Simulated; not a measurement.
{"material": "amorphous HfAl₂O₅", "defect": "B in place of Al", "method": "These results are calculated by density functional theory, in the hybrid HSE06 unless a key names another functional. The film is modelled by 6 periodic cells, with no surface, which were chosen from 8 for a low energy and a wide gap. First the learned potential PET-MAD-S 1.6 quenched them from the melt at about 70 K/ps, with springs to keep hot anions from pairing. r²SCAN then aged each by keeping whichever of over 100 local disturbances lowered it, and r²SCAN+rVV10 relaxed it to zero stress. Plain r²SCAN then relaxed its atoms once more. Each site is a random Al atom of a cell. The film only relaxes about the defect, and isn't melted or annealed with it, so an impurity that was there during growth may be bonded otherwise. Our plane-wave PAW DFT code relaxed each charge at fixed volume and spin, first in r²SCAN (500 eV) from distorted starts and from the neighbouring charges' structures, and then in HSE06 (450 eV) from the best of those, at the k-point (¼, ¼, ¼), with Γ too for the band edges. Spin–orbit coupling and zero-point motion are left out. Charged cells have Kumagai and Oba's correction, and vertical levels that of Gake et al., both in our own code, with the film's dielectric constants from perturbation theory in r²SCAN, at Γ in one to three of its cells.", "known_error": "In our tests, mostly on vacancies, H and main-group guests in oxides and nitrides, a site's thermodynamic level in HSE06 moved by 0.05 eV in VASP at the same structures (root mean square), by 0.2 in a cell four times as large, and by 0.2 with 60% more starts, which moved a mean of six sites by 0.1. Most hardly moved, and a few by 1 eV or more. Those starts moved HSE06's vertical levels by 0.4 eV, and formation energies in both HSE06 and r²SCAN by 0.2, apart from two sites in Si₃N₄. Where we compared them, HSE06's gaps of such cells lay from about 1.5 eV under measured ones (SiO₂ and AlN) to about 1 over (Nb₂O₅), so whether a level near an edge is in a real film's gap isn't settled.", "check_against_measurements": "In HSE06, eleven vertical levels in amorphous oxides were 0.9 eV from measured absorption, photoemission and detrapping energies (root mean square), which misses our bar of 0.6, though an absorption also has the attraction that these leave out. The error in a change was 1.2 eV, against 2.1 for predicting none. HSE06's thermodynamic levels in two silicate glasses failed against redox potentials in melts: under 80% of pairs were in order, and changes were worse than predicting none. A melt compensates each charge and these cells don't, and the errors follow the defect's charge, by about 1 eV for each unit.", "definitions": "A level is the Fermi level at which two relaxed charges are equal in energy, whatever barrier lies between them. A vertical level keeps the atoms of its first charge, and has no attraction between electron and hole. Each method's edges are its own highest filled and lowest empty levels of the same cell with nothing added. They can be tail states, and they and the film's own traps can lie on the miscoordinated atoms that a fast quench leaves. U is the level at which a charge gains an electron less that at which it loses one. It is given only at sites where every carrier is on or beside the defect, and the spin on the B changes in both steps with no bond between anions made or broken, so its mean needn't be the difference of the mean levels. A carrier counts as spread if under about half of it lies in a sphere of 15 atoms' volume. So small a cell can't hold a shallow, hydrogen-like state. A state with no unpaired electron is spin-restricted. Each method has its own state of each charge, which is the lowest that it found, except that one with a spread carrier has to be 0.7 eV lower to count, and one with a carrier trapped elsewhere 0.5 eV. Charges that weren't tried can be lower, as the film itself can trap further carriers. A bond is any contact within 0.45 Å of the covalent radii's sum that no third atom bridges at over 80°. Formation energies have the Fermi level at the method's own valence edge, and exchange atoms with α-rhombohedral B and fcc Al. They leave out what the glass itself gained, where undoing the defect shows a gain. If the B held all the change, its formal valence would be the charge plus 3. An atom's spin or share is that in its Voronoi cell.", "charges_tried": ["+1", "0", "−1"], "site": "6 of 6", "place_angstrom": [2.2, 8.17, 2.0], "bonds_of_the_Al_that_was_there_in_r2scan": "O at 1.76, O at 1.77, O at 1.79, O at 1.83, O at 1.92 Å", "the_host_cells_atoms_by_number_of_bonds_in_r2scan": {"Al": {"4": 12, "5": 16}, "Hf": {"5": 1, "6": 6, "7": 6, "8": 1}, "O": {"2": 1, "3": 59, "4": 10}}, "structure_before_relaxing_made_from_the_r2scan_host": {"lattice_angstrom": [[10.791, 0.1, -0.042], [0.098, 10.955, 0.252], [-0.041, 0.252, 10.757]], "positions_angstrom": {"Al1": [6.26, 1.24, 0.0], "Al2": [8.25, 2.68, 8.55], "Al3": [1.73, 4.39, 8.65], "Al4": [5.03, 7.85, 1.93], "Al5": [6.22, 3.87, 6.17], "Al6": [8.32, 8.06, 10.44], "Al7": [5.21, 2.36, 2.54], "Al8": [2.79, 6.66, 9.93], "Al9": [5.79, 10.55, 2.61], "Al10": [7.37, 8.32, 4.0], "Al11": [9.44, 3.88, 0.47], "Al12": [7.8, 1.38, 5.52], "Al13": [8.97, 5.98, 2.09], "Al14": [10.79, 7.15, 8.44], "Al15": [3.87, 10.4, 11.01], "Al16": [1.21, 5.73, 1.28], "Al17": [8.58, 11.52, 2.58], "Al18": [5.78, 8.23, 9.68], "Al19": [8.44, 5.61, 4.8], "Al20": [10.71, 4.69, 6.47], "Al21": [3.26, 4.06, 3.18], "Al22": [4.01, 8.1, 4.74], "Al23": [6.09, 8.08, 6.47], "Al24": [4.8, 5.66, 8.22], "Al25": [1.66, 9.48, 9.8], "Al26": [0.92, 7.46, 5.62], "Al27": [5.47, 5.59, 3.84], "Hf28": [10.23, 8.89, 2.64], "Hf29": [9.37, 9.44, 5.95], "Hf30": [7.17, 10.64, 8.34], "Hf31": [10.33, 0.57, 7.71], "Hf32": [10.05, 2.88, 3.55], "Hf33": [2.32, 0.38, 2.7], "Hf34": [3.43, 1.25, 8.37], "Hf35": [2.83, 5.14, 5.9], "Hf36": [5.97, 4.76, 0.58], "Hf37": [10.67, 1.09, 0.13], "Hf38": [4.91, 0.54, 5.57], "Hf39": [1.71, 1.91, 5.59], "Hf40": [2.41, 3.09, 0.57], "Hf41": [7.77, 5.65, 8.47], "O42": [0.86, 5.72, 5.5], "O43": [2.72, 6.77, 0.94], "O44": [7.21, 1.45, 9.35], "O45": [5.57, 7.2, 4.8], "O46": [9.09, 5.53, 6.43], "O47": [10.81, 8.14, 6.98], "O48": [5.6, 0.9, 3.52], "O49": [2.68, 7.49, 5.71], "O50": [5.9, 4.79, 9.34], "O51": [7.29, 10.73, 6.12], "O52": [8.58, 4.13, 9.64], "O53": [1.34, 9.62, 2.91], "O54": [8.56, 1.6, 7.09], "O55": [5.67, 6.25, 2.12], "O56": [6.11, 2.66, 1.03], "O57": [10.48, 11.08, 5.95], "O58": [9.45, 4.78, 3.56], "O59": [13.15, 9.38, 0.61], "O60": [-0.23, 8.3, 4.61], "O61": [5.24, 0.49, 7.6], "O62": [3.12, 10.33, 9.27], "O63": [6.23, 6.52, 7.42], "O64": [3.43, 2.3, 2.33], "O65": [1.74, 5.21, 10.32], "O66": [4.63, 0.95, 10.21], "O67": [6.18, 8.89, 2.85], "O68": [10.48, 3.11, 5.49], "O69": [4.88, 9.38, 5.66], "O70": [2.99, 0.43, 4.6], "O71": [7.94, 4.74, 1.31], "O72": [0.72, 7.22, 2.28], "O73": [6.04, 8.93, 8.05], "O74": [3.65, 8.19, 3.02], "O75": [0.9, 1.64, 3.52], "O76": [6.84, 4.92, 4.86], "O77": [8.54, 1.55, 3.9], "O78": [2.66, 2.94, 9.29], "O79": [6.27, 2.23, 5.59], "O80": [9.27, 2.2, 1.54], "O81": [0.21, 5.32, 8.19], "O82": [8.55, 9.76, 3.69], "O83": [9.18, 7.19, 9.13], "O84": [7.08, 11.22, 1.61], "O85": [5.12, 3.91, 3.25], "O86": [10.29, 5.37, 1.04], "O87": [3.62, 1.88, 6.47], "O88": [7.38, 3.86, 7.48], "O89": [9.89, 10.69, 1.68], "O90": [5.02, 8.71, 0.38], "O91": [1.57, 3.71, 6.96], "O92": [3.66, 5.63, 4.08], "O93": [1.4, 7.78, 9.37], "O94": [8.26, 6.88, 3.54], "O95": [2.59, 3.49, 4.71], "O96": [9.1, 9.95, 7.92], "O97": [0.3, 10.55, 9.79], "O98": [7.71, 8.2, 5.74], "O99": [4.42, 7.06, 9.39], "O100": [9.05, 7.74, 1.29], "O101": [0.27, 3.23, 10.95], "O102": [1.8, 1.01, 0.75], "O103": [1.81, 4.34, 2.19], "O104": [6.94, 6.92, 10.24], "O105": [2.96, 5.63, 8.12], "O106": [7.37, 9.47, 10.03], "O107": [9.83, 1.94, 9.12], "O108": [1.49, 0.99, 7.46], "O109": [4.17, 10.64, 2.01], "O110": [4.07, 4.28, 0.65], "O111": [4.7, 4.6, 6.67], "B112": [2.2, 8.17, 2.0]}}, "gap_in_hse06_ev": 5.51, "gap_in_r2scan_ev": 4.44, "levels": [{"charges": "+1/0", "above_valence_edge_in_hse06_ev": 1.12, "below_conduction_edge_in_hse06_ev": 4.39, "above_valence_edge_in_r2scan_ev": 0.38, "notes_on_hse06": ["Here a carrier lies mainly on the film's atoms beyond the defect's first neighbours at charge +1, in a trap that the film has anyway or that the defect made."]}, {"charges": "0/−1", "above_valence_edge_in_hse06_ev": 5.02, "below_conduction_edge_in_hse06_ev": 0.49, "above_valence_edge_in_r2scan_ev": 4.21, "notes_on_hse06": ["Here a carrier lies mainly on the film's atoms beyond the defect's first neighbours at charge −1, in a trap that the film has anyway or that the defect made."]}], "states_in_hse06": [{"charge": "+1", "unpaired_electrons": 1, "carriers": "some trapped elsewhere in the film", "lowest_of_the_charges_tried_at_fermi_levels": "below 1.12 eV", "formation_energy_in_r2scan_ev": 1.41, "correction_included_in_hse06_ev": 0.09, "bonds_of_the_added_B": "O at 1.47, O at 1.48, O at 1.48, O at 1.50 Å", "atoms_with_most_spin": [{"atom": "O110", "spin": 0.81, "from_the_added_atom_angstrom": 5.1, "bonds": "Hf at 2.12, Hf at 2.16 Å"}], "other_minima": [{"uncorrected_energy_over_this_in_hse06_ev": 0.2, "unpaired_electrons": 1}, {"uncorrected_energy_over_this_in_hse06_ev": 0.81, "unpaired_electrons": 1, "carriers": "on or beside the defect"}], "unpaired_electrons_tried_in_either_method": [1], "starts": {"HSE06": 3, "r²SCAN": 10}, "largest_force_ev_per_angstrom": 0.047, "relaxed_positions_of_atoms_that_moved_over_0.15_angstrom": {"Al4": [4.49, 7.54, 1.64], "Al8": [2.88, 6.66, 9.76], "Al9": [5.67, 10.46, 2.62], "Al10": [7.2, 8.22, 3.92], "Al11": [9.63, 4.01, 0.41], "Al16": [1.45, 5.88, 1.24], "Al17": [8.4, 11.25, 2.77], "Al25": [1.57, 9.44, 10.02], "Hf36": [6.21, 4.88, 0.52], "O43": [3.16, 6.6, 0.79], "O54": [8.48, 1.49, 7.18], "O57": [10.32, 11.05, 5.97], "O59": [13.16, 9.21, 0.82], "O62": [2.97, 10.34, 9.46], "O67": [5.96, 8.81, 2.86], "O71": [8.08, 4.83, 1.24], "O72": [1.07, 7.51, 2.09], "O74": [3.34, 8.21, 2.9], "O80": [9.5, 2.48, 1.52], "O86": [10.48, 5.47, 1.11], "O89": [9.84, 10.8, 1.83], "O97": [0.21, 10.51, 9.94], "O99": [4.5, 7.11, 9.23], "O101": [0.35, 3.3, 10.71], "O103": [1.96, 4.42, 2.11], "B112": [2.08, 8.58, 2.19]}}, {"charge": "0", "unpaired_electrons": 0, "lowest_of_the_charges_tried_at_fermi_levels": "above 1.12 eV and below 5.02 eV", "formation_energy_in_r2scan_ev": 1.8, "bonds_of_the_added_B": "O at 1.46, O at 1.47, O at 1.47, O at 1.54 Å", "unpaired_electrons_tried_in_either_method": [0], "starts": {"HSE06": 1, "r²SCAN": 10}, "largest_force_ev_per_angstrom": 0.034, "relaxed_positions_of_atoms_that_moved_over_0.15_angstrom": {"Al10": [7.46, 8.37, 3.87], "Al22": [3.91, 8.09, 4.6], "Al25": [1.61, 9.44, 9.97], "Hf28": [10.43, 8.97, 2.59], "O43": [2.89, 6.79, 0.87], "O53": [1.16, 9.95, 3.15], "O59": [13.13, 9.2, 0.82], "O60": [-0.31, 8.17, 4.54], "O62": [3.03, 10.33, 9.47], "O72": [1.09, 7.42, 2.1], "O74": [3.47, 8.11, 2.81], "O75": [0.92, 1.79, 3.57], "B112": [2.42, 7.9, 1.69]}}, {"charge": "−1", "unpaired_electrons": 1, "carriers": "some trapped elsewhere in the film", "lowest_of_the_charges_tried_at_fermi_levels": "above 5.02 eV", "formation_energy_in_r2scan_ev": 6.01, "correction_included_in_hse06_ev": 0.18, "bonds_of_the_added_B": "O at 1.47, O at 1.48, O at 1.48, O at 1.52 Å", "atoms_with_most_spin": [{"atom": "Hf32", "spin": 0.42, "from_the_added_atom_angstrom": 6.1, "bonds": "O at 1.99, O at 2.01, O at 2.06, O at 2.07, O at 2.63 Å"}, {"atom": "Al12", "spin": 0.21, "from_the_added_atom_angstrom": 7.0, "bonds": "O at 1.79, O at 1.81, O at 1.83, O at 1.84 Å"}], "unpaired_electrons_tried_in_either_method": [1], "starts": {"HSE06": 2, "r²SCAN": 13}, "largest_force_ev_per_angstrom": 0.028, "relaxed_positions_of_atoms_that_moved_over_0.15_angstrom": {"Al4": [4.38, 7.53, 1.61], "Al8": [2.86, 6.64, 9.8], "Al10": [7.24, 8.23, 3.97], "Al16": [1.37, 5.89, 1.26], "Al17": [8.47, 11.69, 2.3], "Al25": [1.57, 9.44, 10.01], "Hf32": [9.83, 2.76, 3.85], "Hf33": [2.29, 0.53, 2.77], "O43": [3.03, 6.68, 0.8], "O54": [8.41, 1.45, 7.19], "O55": [5.53, 6.25, 2.05], "O57": [10.22, 11.11, 5.89], "O59": [13.12, 9.26, 0.83], "O62": [2.98, 10.33, 9.47], "O67": [5.96, 8.85, 2.98], "O68": [10.6, 3.13, 5.66], "O72": [1.01, 7.54, 2.08], "O74": [3.3, 8.23, 2.91], "O75": [0.81, 1.65, 3.67], "O77": [8.33, 1.35, 3.69], "O80": [9.2, 2.21, 1.36], "O82": [8.54, 9.5, 3.73], "O84": [6.96, 11.14, 1.55], "O86": [10.4, 5.44, 1.16], "O94": [8.15, 6.77, 3.54], "O103": [1.96, 4.48, 2.13], "O110": [4.14, 4.14, 0.46], "B112": [2.02, 8.61, 2.2]}}]}